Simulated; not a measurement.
{"formula": "Mg3ZnSe4", "space_group": "P-43m", "property": "Seebeck coefficient against doping and temperature", "of": {"carriers": "holes"}, "method": {"name": "Boltzmann equation at a constant relaxation time, on HSE06's bands with spin–orbit coupling, as our own script fitted them to its levels and r²SCAN's", "program": "The DFT code and BoltzTraP2 26.3.1"}, "notes": ["BoltzTraP2 interpolated the bands from 65 k-points that symmetry leaves distinct, and misses further points near the edges by about 1 meV.", "Each mass is that of one parabolic band with as many holes and the same conductivity or Seebeck coefficient.", "While one sign of carrier conducts, the coefficient depends on how the relaxation time changes with energy, and not on its length. The second set of values has scattering in proportion to the density of states, which in doped crystals missed measurements by more, nearly always falling short, and sometimes had the wrong sign.", "Doping only moves the Fermi level in the static crystal's bands, which is crude at 10²¹ per cm³. Phonon drag and polarons are left out, and whether the crystal can be so doped or so heated isn't calculated.", "The remaining notes are on the crystal's structure and ground state.", "The gap in r²SCAN+rVV10 is typically 20 to 30% too narrow, by our tests."], "caution": "Some of these results are doubtful; see the notes after them.", "structure": {"cell": {"a": 5.857}, "sites": [["Mg", "3c", 0, 0.5, 0.5], ["Zn", "1a", 0, 0, 0], ["Se", "4e", 0.2434, 0.2434, 0.2434]], "relaxed_in": "r²SCAN+rVV10", "starting_structure": "a calculated one from the Alexandria database"}, "values": {"net_doping_per_cm3": [1e+18, 1e+19, 1e+20, 1e+21], "seebeck_coefficient_microvolt_per_K": {"300 K": [569, 372, 187, 64], "600 K": [673, 475, 282, 123], "900 K": [737, 539, 343, 168]}, "seebeck_coefficient_with_scattering_by_density_of_states_microvolt_per_K": {"300 K": [508, 312, 134, 29], "600 K": [604, 407, 216, 66], "900 K": [663, 465, 270, 102]}, "conductivity_over_relaxation_time_1e18_per_ohm_m_s": {"300 K": [0.025, 0.25, 2.4, 21], "600 K": [0.023, 0.23, 2.2, 20], "900 K": [0.021, 0.21, 2.1, 19]}, "fermi_level_below_the_valence_band_top_eV": {"300 K": [-0.11, -0.04, 0.03, 0.17], "600 K": [-0.27, -0.15, -0.02, 0.16], "900 K": [-0.46, -0.28, -0.1, 0.13]}, "conductivity_mass_in_electron_masses": {"300 K": [1.1, 1.1, 1.2, 1.3], "600 K": [1.2, 1.2, 1.3, 1.4], "900 K": [1.3, 1.3, 1.4, 1.5]}, "seebeck_mass_in_electron_masses": {"300 K": [1.8, 1.8, 1.8, 2.2], "600 K": [2.0, 2.0, 2.0, 2.3], "900 K": [2.2, 2.2, 2.2, 2.4]}, "highest_power_factor_over_relaxation_time_1e10_W_per_m_K2_s": {"300 K": 9.3, "600 K": 31, "900 K": 55}, "doping_at_that_power_factor_per_cm3": {"300 K": 3e+20, "600 K": 1e+21, "900 K": 1e+21}, "seebeck_coefficient_at_that_power_factor_microvolt_per_K": {"300 K": 120, "600 K": 123, "900 K": 168}, "gap_of_these_bands_eV": 3.11}, "ground_state": {"method": "r²SCAN+rVV10", "program": "dft", "energy_above_hull_meV_per_atom": 31, "magnetic_order": "none"}, "notes_on_the_results": {"notes": ["The bands are r²SCAN's, corrected by a fit to HSE06's own levels at 34 k-points. Near the edges the fit misses a point that is left out of it by about 1 meV, on average.", "The bands have a gap of 3.11 eV, against a gap of 2.72 eV in r²SCAN with spin–orbit coupling.", "Within 0.3 eV of their top, the valence bands have maxima at Γ (one valley, shared by 2 bands).", "The highest power factor is sought among the dopings of 10¹⁷ to 10²¹ per cm³ that give the coefficient the carriers' own sign, and leave the Fermi level within 0.5 eV of the gap. At 600 and 900 K it is still rising at one of those limits."], "on_the_method": {"known_error": "In our only tests with gaps over 1 eV in r²SCAN, on three oxides and TiCoSb, whose gaps reach 2.2 eV, it fell short of all 14 measured coefficients, typically by a third."}}, "run_times": {"this_property": ["r²SCAN single point, 2 runs (8 atoms): 7 s (54 k-points) and 27 s (256 k-points) on 4 vCPUs.", "r²SCAN single point with band energies, 2 runs (8 atoms, 54 k-points): 4 s (bands at 2 k-points) and 9 s (bands at 19 k-points) on 4 vCPUs.", "r²SCAN+SOC single point with band energies, 3 runs (8 atoms, 54 k-points): from 10 s (bands at 19 k-points) to 20 s (bands at 59 k-points) on 16 vCPUs (AMD EPYC), summing to 41 s.", "r²SCAN+SOC single point with band energies (8 atoms, 54 k-points, bands at 4 k-points): 14 s on 4 vCPUs (AMD EPYC).", "Gaussian-process model of a hybrid's correction to the bands, 3 runs: 1 to 2 s each on 4 vCPUs (AMD EPYC), summing to 5 s.", "HSE06+SOC single point with band energies, 2 runs (8 atoms, 3×3×3 k-mesh, light settings): 1.9 min (bands at 12 k-points) and 3.5 min (bands at 18 k-points) on 16 vCPUs (AMD EPYC).", "BoltzTraP2, band interpolation and Boltzmann transport (8 atoms, 24 bands, 65 irreducible k-points): 9 s on 4 vCPUs (AMD EPYC).", "BoltzTraP2, band interpolation and search for valleys (8 atoms, 24 bands, 65 irreducible k-points): 3 s on 4 vCPUs (AMD EPYC).", "Together these used 1.7 vCPU-hours."]}}